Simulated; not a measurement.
{"formula": "BaSnGe3O9", "space_group": "P-6c2", "property": "large polarons", "method": {"name": "r²SCAN, by Fröhlich's model and Feynman's solution of it, from the band masses, the Born charges and the vibrations at Γ", "program": "dft", "known_error": "In our tests on six simple semiconductors and halides, the electrons' coupling lay within 20% of the value that follows from measurements in five (listed by Devreese, arXiv:cond-mat/0004497) and was half of it in CuCl (whose measured phonon we took from memory), and holes, edges of d or f bands and compounds of Pb, Bi or Po weren't tested."}, "notes": ["Spin–orbit coupling is left out. Where an edge is made of the levels of Sn, other than s levels, it can change that carrier's mass severalfold, and the other values change with the mass.", "Masses are in electron masses, at the polar phonons' energy from each band edge, and α is the Fröhlich coupling. The model leaves out short-range forces, which can trap a carrier whatever its α.", "The remaining notes are on the crystal's structure and ground state.", "The gap in r²SCAN is typically 20 to 30% too narrow, by our tests."], "caution": "Some of these results are doubtful; see the notes after them.", "structure": {"cell": {"a": 6.927, "c": 10.302}, "sites": [["Ba", "2a", 0, 0, 0], ["Sn", "2c", "1/3", "2/3", 0], ["Ge", "6k", 0.4453, 0.0389, 0.25], ["O", "6k", 0.3979, 0.268, 0.25], ["O", "12l", 0.0989, 0.4092, 0.1091]], "relaxed_in": "r²SCAN", "starting_structure": "a measured one from the Crystallography Open Database"}, "values": {"electron_frohlich_coupling": 2.53, "electron_polaron_binding_meV": 120, "electron_polaron_mass_m_e": 0.65, "hole_frohlich_coupling": null, "hole_polaron_binding_meV": null, "hole_polaron_mass_m_e": null, "mean_longitudinal_polar_phonon_meV": 46}, "ground_state": {"method": "r²SCAN", "program": "dft", "energy_above_hull_meV_per_atom": 7, "magnetic_order": "none"}, "notes_on_the_results": {"notes": ["ε∞ is 3.03 and ε₀ is 8.83, and 1/ε∞ − 1/ε₀, as a mean over directions, is 0.216. The longitudinal polar modes that screen most lie between 13 and 112 meV. One mean stands for them only roughly.", "Electrons, at Γ: the conductivity mass is 0.39, and α uses ⟨√m⟩² = 0.39. Summed over the polar modes, α is 2.53, and with a mean phonon of 46 meV the length √(ħ/2mω) is 14.6 Å. The polaron is bound by 120 meV, and its mass is 0.65.", "Holes, at K: the conductivity mass is 4.6, and α uses ⟨√m⟩² = 6.0. Summed over the polar modes, α is 9.60, and with a mean phonon of 47 meV the length √(ħ/2mω) is 3.7 Å. The polaron is bound by 597 meV, and its mass is 1500. With the band's anisotropy, the coupling is taken to add to the polaron's mass as α = 12.33 would in a round band. By direction and band, the masses run from about 2.4 to 14 or more, so one mass stands for them only roughly. The polaron's binding and mass are unsure, since so strongly coupled a carrier may well trap itself and hop, which a large polaron's model doesn't describe. None of these numbers for the holes counts as a value, since in r²SCAN another valley at M, or a flat stretch of the band, lies within 0.05 eV of their edge, and the model leaves that out."]}, "run_times": {"this_property": ["r²SCAN DFPT Γ-point phonons, permittivity and Born charges with their ground state (28 atoms, 48 k-points, further k-points of its own for the field's response): 2.0 min on 16 vCPUs (AMD EPYC).", "r²SCAN single point with band energies, 2 runs (28 atoms, 48 k-points): 25 s (bands at 42 k-points) and 29 s (bands at 56 k-points) on 16 vCPUs (AMD EPYC).", "r²SCAN single point with band energies, 2 runs (28 atoms, 48 k-points, bands at 5 k-points): 22 to 26 s each on 4 vCPUs (AMD EPYC).", "Together these used 49 vCPU-minutes."]}}